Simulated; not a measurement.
{"formula": "ZnC2O4", "space_group": "P2_1/c", "property": "elastic stiffness", "method": {"name": "r²SCAN, from the stresses under strains of about 1% with the atoms relaxed, at 0 K", "program": "dft", "known_error": "In our tests of r²SCAN on semiconductors and insulators without moments, the bulk modulus was typically 6% from the measured one (167 crystals), and the shear modulus 4%, mostly too high (57)."}, "notes": ["The constants are the independent ones, in Voigt's notation, with x along a and y in the plane of a and b.", "The first three moduli are a polycrystal's, as Hill's means of Reuss's and Voigt's bounds, and they give the sound speeds and the Debye temperature. The hydrostatic bulk modulus is a single crystal's, in the limit of zero pressure. The minimum conductivity is Cahill's estimate of what vibrations alone would carry in the same solid fully disordered, at high temperature, and isn't the crystal's.", "An elastically stable crystal can still have unstable vibrations.", "The remaining notes are on the crystal's structure and ground state.", "The gap in r²SCAN is typically 20 to 30% too narrow, by our tests."], "caution": "Some of these results are doubtful; see the notes after them.", "structure": {"cell": {"a": 5.331, "b": 5.118, "c": 6.132, "beta": 119.68}, "sites": [["Zn", "2a", 0, 0, 0], ["C", "4e", 0.4554, 0.1182, 0.9101], ["O", "4e", 0.2015, 0.2029, 0.8223], ["O", "4e", 0.3574, 0.7099, 0.6351]], "relaxed_in": "r²SCAN", "starting_structure": "a calculated one from the Materials Project"}, "values": {"bulk_modulus_GPa": 55.1, "shear_modulus_GPa": 35.2, "young_modulus_GPa": 87.0, "poisson_ratio": 0.24, "elastically_stable": true, "elastic_constants_GPa": {"C11": 287, "C12": 35.5, "C13": 51.9, "C22": 46.1, "C23": 28.0, "C33": 67.2, "C44": 59.3, "C55": 33.2, "C66": 26.5, "C15": 25.4, "C25": 2.7, "C35": 5.4, "C46": -1.1}, "density_g_per_cm3": 3.5, "hydrostatic_bulk_modulus_GPa": 39.9, "bulk_modulus_bounds_GPa": [39.9, 70.2], "shear_modulus_bounds_GPa": [27.6, 42.8], "universal_anisotropy_index": 3.5, "bulk_over_shear_modulus": 1.56, "young_moduli_along_x_y_z_GPa": [228, 33.6, 46.6], "linear_compressibilities_along_x_y_z_per_TPa": [0.22, 16.9, 7.9], "longitudinal_sound_speed_km_per_s": 5.39, "transverse_sound_speed_km_per_s": 3.17, "mean_sound_speed_km_per_s": 3.51, "debye_temperature_K": 479, "minimum_lattice_thermal_conductivity_W_per_m_K": 1.4}, "ground_state": {"method": "r²SCAN", "program": "dft", "energy_above_hull_meV_per_atom": 81, "magnetic_order": "none"}, "notes_on_the_results": {"notes": ["The crystal is so anisotropic that its polycrystal's moduli are only a rough guide."]}, "run_times": {"this_property": ["r²SCAN relaxation in a fixed cell for the elastic constants, 9 runs (14 atoms, 120 k-points): from 6 s (1 step) to 11 s (5 steps) on 16 vCPUs (AMD EPYC), summing to 85 s."]}}